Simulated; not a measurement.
{"formula": "Sc3P2Te", "space_group": "P-3m1", "property": "relaxed structure and formation energy", "method": {"name": "r²SCAN", "program": "dft", "known_error": "On compounds other than oxides and halides in our tests, it missed measured formation enthalpies by 0.06 eV per atom and volumes by 1.6% on average. Its competing phases and elements may have used any of our builds. Put on one zero, their energies agreed within 0.13 meV per atom in nine of ten, but about one magnetic run in fifty ended in another state."}, "notes": ["A learned potential took the relaxation's first steps, and DFT finished it. No distortion of lower symmetry was looked for, except any that an order of spins or orbitals brings, so the crystal may be unstable against one.", "The values with spin–orbit coupling rest on a further run, with no atom moved. All the others leave it out.", "The hull is built from a list of measured and predicted phases of these elements, in the same method. Most of those were relaxed by a learned potential and then loosely by DFT, which in a few left the potential's cell as it was.", "In our tests the cohesive energies of 22 transition metals missed by 0.4 eV per atom on average, and a compound carries its elements' errors in proportion.", "The states at the Fermi level are averaged over about 0.1 eV.", "A label such as Sc1 counts that element's sites, in the structure's order.", "The formation energy is relative to hcp Sc (ferromagnetic in r²SCAN, unlike the real metal; the moments lower that metal by about 40 meV per Sc atom), black P (measured enthalpies usually start from red P or else from white P, which lies higher) and trigonal Te."], "structure": {"cell": {"a": 3.863, "c": 9.668}, "sites": [["Sc", "1a", 0, 0, 0], ["Sc", "2d", "1/3", "2/3", 0.2952], ["P", "2d", "1/3", "2/3", 0.8437], ["Te", "1b", 0, 0, 0.5]], "relaxed_in": "r²SCAN", "before_relaxation": {"source": "a calculated one from the Open Quantum Materials Database", "space_group": "P-3m1", "cell": {"a": 3.858, "c": 9.672}, "sites": [["Sc", "1a", 0, 0, 0], ["Sc", "2d", "1/3", "2/3", 0.2943], ["P", "2d", "1/3", "2/3", 0.8444], ["Te", "1b", 0, 0, 0.5]]}}, "values": {"formation_energy_eV_per_atom": -1.634, "energy_above_hull_meV_per_atom": 23, "cohesive_energy_eV_per_atom": 5.15, "band_gap_eV": 0.0, "states_at_fermi_level_per_eV_per_atom": 0.25, "unenhanced_sommerfeld_coefficient_mJ_per_K2_per_mol_of_atoms": 0.6, "density_g_per_cm3": 4.31, "volume_Å3_per_atom": 20.82, "magnetic_order": "none", "formation_energy_with_spin_orbit_eV_per_atom": -1.631, "band_gap_with_spin_orbit_eV": 0.0, "states_at_fermi_level_with_spin_orbit_per_eV_per_atom": 0.25, "dimensions_of_bonding": 3, "is_polar": false, "nearest_neighbours_Å": {"Sc–P": 2.6, "Sc–Te": 2.98}, "neighbours": {"Sc1": "6 P at 2.69 Å and 6 Sc at 3.62 Å [ScP₆ octahedron]", "Sc2": "3 P at 2.60 Å, 3 Te at 2.98 Å and 3 Sc at 3.62 Å [ScP₃Te₃ octahedron, angles 81 to 96°]", "P": "6 Sc (3 at 2.60 and 3 at 2.69 Å)", "Te": "6 Sc at 2.98 Å"}, "lowest_mixture_of_other_formulas": [{"formula": "Sc4P3Te", "space_group": "P6_3/mmc", "share_of_atoms": 0.667, "formation_energy_eV_per_atom": -1.665, "structure_is_from": "Alexandria"}, {"formula": "Sc2PTe", "space_group": "P6_3/mmc", "share_of_atoms": 0.333, "formation_energy_eV_per_atom": -1.615, "structure_is_by_analogy": true}], "energy_above_that_mixture_meV_per_atom": 15}, "notes_on_the_results": {"notes": ["Through its 6 P, Sc1 shares edges with 12 Sc, and corners with 6 Sc (Sc–P–Sc 177°). Through its 3 P and 3 Te, Sc2 shares edges with 12 Sc, and corners with 6 Sc (Sc–P/Te–Sc 177 to 180°).", "The crystal lies 23 meV per atom above another structure of this formula, one from Alexandria in space group P6_3/mmc. That structure has a formation energy of −1.657 eV per atom and 20.8 Å³ per atom, and is listed with 12 atoms in its primitive cell. On its own mesh of k-points, that structure's gap is zero in r²SCAN.", "No lower state came from starting with parallel spins."]}, "run_times": {"relaxation_and_ground_state": ["The learned potential PET-MAD, first guess at the structure, which DFT may not use (6 atoms): 11 s on 4 vCPUs (Intel Xeon).", "r²SCAN single point, 5 runs (6 atoms): from 9 s (243 k-points, light settings) to 19 s (845 k-points) on 4 vCPUs (Intel Xeon), summing to 64 s.", "r²SCAN relaxation (6 atoms, 400 k-points, 5 steps): 22 s on 4 vCPUs (Intel Xeon).", "r²SCAN single point with band energies (6 atoms, 400 k-points, bands at 235 k-points): 16 s on 4 vCPUs (Intel Xeon).", "r²SCAN single point with density of states (6 atoms, 144 k-points, 1,152-point k-mesh for the density of states): 18 s on 4 vCPUs (Intel Xeon).", "r²SCAN+SOC single point with density of states (6 atoms, 144 k-points, 1,152-point k-mesh for the density of states): 8 s on 16 vCPUs (AMD EPYC).", "Together these used 11 vCPU-minutes."]}}